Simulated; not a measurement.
{"formula": "Ag2BeSnSe4", "space_group": "I-4", "property": "effective masses", "method": {"name": "r²SCAN+rVV10 without spin–orbit coupling or phonons, as the bare bands' conductivity masses, averaged over each edge's carriers at 300 K", "program": "The DFT code and BoltzTraP2 26.3.1", "known_error": "In our tests against HSE06 with spin–orbit coupling, r²SCAN's mean masses were 8% off for the electrons of 12 semiconductors and 13% off for the holes of nine, which were mostly too light."}, "notes": ["A carrier's mass is the harmonic mean over directions.", "The distance to the next band is the least at one k-point, among the states within 0.1 eV of the edge.", "Spin–orbit coupling on its heavy atoms can change the masses markedly.", "The remaining notes are on the crystal's structure and ground state.", "r²SCAN+rVV10 puts Cu's and Ag's filled d levels too high, so such a compound's gap is typically 0.6 to 1.1 eV too narrow, and can close."], "values": {"electron_mass_mₑ": 0.14, "electron_masses_by_direction_mₑ": {"in the ab plane": 0.14, "along c": 0.13}, "electron_density_of_states_mass_mₑ": 0.13, "effective_density_of_conduction_states_at_300_K_per_cm3": 1.2e+18, "conduction_bottom_at": "Γ", "distance_to_the_next_conduction_band_eV": 1.64, "hole_mass_mₑ": 0.81, "hole_masses_by_direction_mₑ": {"in the ab plane": 0.93, "along c": 0.65}, "hole_density_of_states_mass_mₑ": 1.3, "effective_density_of_valence_states_at_300_K_per_cm3": 3.6e+19, "valence_top_at": "Γ", "distance_to_the_next_valence_band_eV": 0.12}, "structure": {"cell": {"a": 5.966, "c": 10.841}, "sites": [["Ag", "2a", 0, 0, 0], ["Ag", "2c", 0, 0.5, 0.25], ["Be", "2b", 0, 0, 0.5], ["Sn", "2d", 0, 0.5, 0.75], ["Se", "8g", 0.216, 0.227, 0.6126]], "relaxed_in": "r²SCAN+rVV10", "starting_structure": "a calculated one from the Alexandria database"}, "ground_state": {"method": "r²SCAN+rVV10", "program": "dft", "energy_above_hull_meV_per_atom": 15, "magnetic_order": "none"}, "run_times": {"this_property": ["r²SCAN+rVV10 single point with band energies (8 atoms, 128 k-points, bands at 39 k-points): 52 s on 4 vCPUs (Intel Xeon).", "r²SCAN+rVV10 single point with band energies, 5 runs (8 atoms, 128 k-points): from 11 s (bands at 263 k-points) to 41 s (bands at 320 k-points) on 16 vCPUs, summing to 2.2 min.", "BoltzTraP2, band interpolation and Boltzmann transport (8 atoms, 4 bands, 774 irreducible k-points): 21 s on 4 vCPUs (AMD EPYC).", "Together these used 40 vCPU-minutes."]}}